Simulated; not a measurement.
{"formula": "RbYTe4", "space_group": "P4/nbm", "property": "refractive index and optical absorption", "method": {"name": "r²SCAN+rVV10 by independent particles, moved to HSE06's gap, without excitons, local fields, phonons or spin–orbit coupling", "program": "dft", "known_error": "In our tests on 54 crystals with direct gaps over 1.2 eV, it missed the refractive index measured below the gap by 3% on average, while Abbe numbers were about a quarter too high, and absorption near the edge was often only half the measured."}, "notes": ["Local fields, which are strong in a molecule or a molecular ion, would lower the index most along its bonds, and can halve the birefringence. If p, d or f levels of Te form a band edge, spin–orbit coupling mixes them, which can brighten a weak or forbidden transition, though not one that parity forbids."], "caution": "Some of these results are doubtful; see the notes after them.", "values": {"refractive_index_at_long_wavelengths": 2.99, "electronic_permittivity": 8.96, "refractive_index_at_589_nm": 4.1, "refractive_index_at_589_nm_by_polarisation": {"across c": 4.66, "along c": 2.62}, "birefringence_at_long_wavelengths": 0.879, "birefringence_at_589_nm": 2.046, "abbe_number": null, "onset_of_direct_absorption_at_1_per_μm_eV": 1.94, "onset_above_band_gap_eV": 1.26, "onset_of_direct_absorption_at_10_per_μm_eV": 2.02, "direct_absorption_at_589_nm_per_μm": 12, "efficiency_of_an_ideal_solar_cell_0.5_μm_thick_by_direct_absorption_percent": 5.7}, "structure": {"origin_choice": 2, "cell": {"a": 6.848, "c": 8.968}, "sites": [["Rb", "2a", 0.25, 0.25, 0], ["Y", "2b", 0.25, 0.25, 0.5], ["Te", "8m", 0.1055, 0.8945, 0.2965]], "relaxed_in": "r²SCAN+rVV10", "starting_structure": "a calculated one from the Alexandria database"}, "ground_state": {"method": "r²SCAN+rVV10", "program": "dft", "energy_above_hull_meV_per_atom": 0, "magnetic_order": "none"}, "notes_on_the_results": {"notes": ["Every transition is moved up by 0.38 eV, which makes the least direct gap 1.57 eV, as in HSE06. The band gap in HSE06 is 0.69 eV, and without phonons nothing is absorbed between the two.", "The transition across r²SCAN+rVV10's least direct gap, at Γ, is forbidden or nearly so: its Kane energy 2|p|²/m is under 0.01 eV. The first transition at that point whose mean Kane energy is 1 eV or more lies 0.60 eV higher.", "Direct absorption that is under 1 per μm, but can still matter in a thick piece, begins at the least direct gap of 1.57 eV.", "Up to 9 eV, the mean ε₂, smoothed by 0.1 eV, has peaks of 13 at 3.2 eV, 10 at 4.0 eV and 8.6 at 5.3 eV.", "Light of 589 nm lies above the direct gap, so the index there is the real part of a complex one, which we haven't tested and which can change fast with the wavelength. The mean index doesn't rise from 656 nm to 486, where it is 3.77 and 3.44, so it has no Abbe number.", "Sunlight (AM1.5G) offers 60.9 mA/cm² above the band gap of 0.69 eV, of which a film 500 nm thick on a mirror, with no reflection at its front, absorbs 16.4 by direct transitions. With only the radiative loss of a perfect absorber with that gap, a film's efficiency would be 5.7%. With so indirect a gap a real film also absorbs with a phonon's help, as silicon does, and could be far more efficient.", "Spin–orbit coupling, which is left out, narrows the least direct gap by 0.05 eV, and may move the onsets by as much.", "The onsets share the error of HSE06's gap. In our tests on 27 semiconductors to which it gave under 1 eV, HSE06 missed the measured gap by 0.2 eV on average.", "The remaining notes are on the crystal's structure and ground state.", "In r²SCAN+rVV10, a gap as narrow as this crystal's is often half the real one, or less."]}, "run_times": {"this_property": ["HSE06 single point with band energies (12 atoms, 32 k-points, bands at 1 k-point): 27 s on 16 vCPUs (Intel Xeon).", "r²SCAN+rVV10 single point with independent-particle optics (12 atoms, 72 k-points, 166 bands, k·p interpolation between the k-points): 2.5 min on 4 vCPUs (Intel Xeon).", "r²SCAN+rVV10 single point with independent-particle optics (12 atoms, 72 k-points, 1 k-point for the optics, 31 empty bands): 58 s on 4 vCPUs (Intel Xeon).", "Together these used 21 vCPU-minutes."]}}